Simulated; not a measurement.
{"formula": "Ce2AuP3", "space_group": "Pnma", "property": "a calculation that gave no result", "of": {"calculation": "Bader's analysis"}, "method": {"name": "Bader's analysis, for the crystal as relaxed in r²SCAN", "program": "dft"}, "notes": ["The remaining notes are on the crystal's structure and ground state.", "r²SCAN leaves the 4f electron of trivalent Ce at the Fermi level, which can make an insulator a metal. A partly filled 4f shell has several states in r²SCAN, and a calculation can end in one that is up to 0.1 eV per atom above the lowest.", "r²SCAN can give a metal moments that are too large, or that the real one lacks, and can choose the wrong order."], "caution": "The crystal's structure or ground state is in some doubt; see the notes after the results.", "structure": {"cell": {"a": 7.714, "b": 4.215, "c": 16.162}, "sites": [["Ce", "4c", 0.099, 0.25, 0.2048], ["Ce", "4c", 0.2381, 0.25, 0.4764], ["Au", "4c", 0.0078, 0.25, 0.6489], ["P", "4c", 0.0307, 0.25, 0.9063], ["P", "4c", 0.201, 0.25, 0.7984], ["P", "4c", 0.3853, 0.25, 0.0885]], "relaxed_in": "r²SCAN", "starting_structure": "a measured one from the Crystallography Open Database"}, "ground_state": {"method": "r²SCAN", "program": "dft", "energy_above_hull_meV_per_atom": 0, "magnetic_order": "ferromagnetic", "kind_of_order_is_decided_in_this_method": false}, "notes_on_the_results": {"notes": ["The DFT code has no result, since this run didn't finish.", "The remaining notes are on the crystal's structure and ground state.", "The magnetic order is undecided, since the lowest states are too close to rank with confidence."]}, "run_times": {"this_calculation": ["r²SCAN single point with Bader charges, with its SCF unconverged, 2 runs (48 atoms, 108 k-points, spin-polarised): 1.9 to 2.7 h each on 16 vCPUs (AMD EPYC).", "r²SCAN single point with Bader charges, out of memory (48 atoms, 108 k-points, spin-polarised): 2 s on 32 vCPUs (Intel Xeon).", "Together these used 72 vCPU-hours."]}}